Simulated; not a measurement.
{"formula": "Ti(SO4)2", "space_group": "R3", "property": "elastic stiffness", "method": {"name": "r²SCAN, from the stresses under strains of about 1% with the atoms relaxed, at 0 K", "program": "dft", "known_error": "In our tests of r²SCAN on semiconductors and insulators without moments, the bulk modulus was typically 6% from the measured one (167 crystals), and the shear modulus 4%, mostly too high (57)."}, "notes": ["The constants are the independent ones, in Voigt's notation, with x along a and y in the plane of a and b.", "The first three moduli are a polycrystal's, as Hill's means of Reuss's and Voigt's bounds, and they give the sound speeds and the Debye temperature. The hydrostatic bulk modulus is a single crystal's, in the limit of zero pressure. The minimum conductivity is Cahill's estimate of what vibrations alone would carry in the same solid fully disordered, at high temperature, and isn't the crystal's.", "An elastically stable crystal can still have unstable vibrations.", "The remaining notes are on the crystal's structure and ground state.", "The gap in r²SCAN is typically 20 to 30% too narrow, by our tests."], "caution": "The crystal's structure or ground state is in some doubt; see the notes after the results.", "values": {"bulk_modulus_GPa": 47.0, "shear_modulus_GPa": 25.7, "young_modulus_GPa": 65.3, "poisson_ratio": 0.27, "elastically_stable": true, "elastic_constants_GPa": {"C11": 74.7, "C12": 20.9, "C13": 40.4, "C33": 74.9, "C44": 35.9, "C14": -7.6, "C15": -0.7}, "density_g_per_cm3": 2.69, "hydrostatic_bulk_modulus_GPa": 46.5, "bulk_modulus_bounds_GPa": [46.5, 47.5], "shear_modulus_bounds_GPa": [23.6, 27.9], "universal_anisotropy_index": 0.94, "bulk_over_shear_modulus": 1.83, "young_moduli_along_x_y_z_GPa": [51.3, 51.3, 40.8], "linear_compressibilities_along_x_y_z_per_TPa": [8.85, 8.85, 3.8], "longitudinal_sound_speed_km_per_s": 5.5, "transverse_sound_speed_km_per_s": 3.09, "mean_sound_speed_km_per_s": 3.44, "debye_temperature_K": 431, "minimum_lattice_thermal_conductivity_W_per_m_K": 1.1}, "structure": {"cell": {"a": 8.34, "c": 22.113}, "sites": [["Ti", "3a", 0, 0, 0], ["Ti", "3a", 0, 0, 0.2105], ["Ti", "3a", 0, 0, 0.4967], ["S", "9b", 0.0109, 0.2835, 0.1045], ["S", "9b", 0.0491, 0.6706, 0.272], ["O", "9b", 0.0066, 0.1866, 0.4425], ["O", "9b", 0.0214, 0.8193, 0.5482], ["O", "9b", 0.052, 0.2055, 0.1595], ["O", "9b", 0.0753, 0.2178, 0.0513], ["O", "9b", 0.082, 0.5091, 0.4341], ["O", "9b", 0.1571, 0.7031, 0.9234], ["O", "9b", 0.1773, 0.7477, 0.3201], ["O", "9b", 0.1847, 0.7375, 0.6179]], "relaxed_in": "r²SCAN", "starting_structure": "a calculated one from the Materials Project"}, "ground_state": {"method": "r²SCAN", "program": "dft", "energy_above_hull_meV_per_atom": 13, "magnetic_order": "none"}, "notes_on_the_results": {"notes": ["The remaining notes are on the crystal's structure and ground state.", "The crystal lies 13 meV per atom above another structure of this formula, one from our own calculations in space group P-3."]}, "run_times": {"this_property": ["r²SCAN relaxation in a fixed cell for the elastic constants, 5 runs (33 atoms, 50 k-points): from 18 s (5 steps) to 74 s (7 steps) on 16 vCPUs (AMD EPYC), summing to 4.7 min."]}}